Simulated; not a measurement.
{"formula": "NdBi2O4I", "space_group": "P4/mmm", "property": "point defect", "of": {"defect": "Sn on Bi's site"}, "method": {"name": "r²SCAN supercell at one k-point, searched from several starting structures in PBEsol, corrected for its size, and set against HSE06's band edges", "program": "VASP 6.6.1, with our DFT code for the band edges and the permittivity, and pydefect 0.10.1 for the correction"}, "notes": ["Charges from +1 to −1 were calculated, in a supercell of 64 atoms whose images lie 11.3 Å apart. There, at one mean-value k-point, away from Γ, VASP relaxed eight defect structures with PBEsol, and then, with r²SCAN, the best at each charge that the defect held. A relaxation stops, often at its first step in the second functional, once it is predicted to gain under 4 meV more in the first or 8 meV in the second, and that gain is counted. One that runs out of steps may have up to 50 meV left. The size correction (after Kumagai and Oba) uses a static permittivity of 17 to 37 by axis.", "The competing phases have Nd only as trivalent, so a real phase with another valence could raise the defect's least cost.", "I₂ and O₂ are taken as no richer than at 1000 K and 1 bar, and all else is at 0 K.", "Only the nearest neighbours are listed, so longer bonds may be left out.", "The remaining notes are on the crystal's structure and ground state.", "Nd is calculated as trivalent, with its 4f electrons held in the core, so their moment and levels are left out. Its PAW file is pslibrary's, regenerated with an added f projector that was set by agreement with VASP.", "The gap in r²SCAN is typically 20 to 30% too narrow, by our tests.", "With spin–orbit coupling a gap in r²SCAN is usually too narrow, so it needn't be nearer the real one than the gap without.", "The ground state's values with spin–orbit coupling are our DFT code's without it, plus the changes that VASP finds in r²SCAN, since our DFT code can't add it with our PAW files that hold 4f electrons in the core."], "caution": "The crystal's structure or ground state is in some doubt; see the notes after the results.", "structure": {"cell": {"a": 3.978, "c": 9.744}, "sites": [["Nd", "1a", 0, 0, 0], ["Bi", "2h", 0.5, 0.5, 0.2587], ["O", "4i", 0, 0.5, 0.1499], ["I", "1b", 0, 0, 0.5]], "relaxed_in": "r²SCAN", "starting_structure": "a measured one from the Crystallography Open Database"}, "values": {"host_band_gap_eV": 2.04, "stable_charges": [1, 0, -1], "transition_levels": [{"charges": "+1/0", "above_valence_band_eV": 0.98, "below_conduction_band_eV": 1.06}, {"charges": "0/-1", "above_valence_band_eV": 1.28, "below_conduction_band_eV": 0.77}], "formation_energy_with_fermi_level_at_valence_band_top_eV": {"+1": 0.79, "0": 1.77, "-1": 3.04}, "formation_energy_with_fermi_level_in_mid_gap_eV": 1.77, "growth_for_these_energies": {"favours_the_defect": "most", "chemical_potentials_from_elements_at_0_K_eV": {"Sn": -1.19, "Bi": 0.0}, "in_equilibrium_with": ["elemental Bi", "I₂ gas at 1000 K and 1 bar", "solid Bi₄O₅I₂ from the Materials Project", "solid Nd₂Sn₂O₇ from the Materials Project"]}, "unpaired_electrons": {"+1": 0, "0": 1, "-1": 0}, "capture_of_a_carrier": {"charge_before": -1, "captures": "hole", "zero_phonon_line_eV": 1.28, "relaxation_energy_eV": 0.69, "mean_phonon_energy_meV": 40, "huang_rhys_factor": 17.3, "classical_barrier_to_nonradiative_capture_eV": 0.12, "emission_peak_if_radiative_eV": 0.58, "emission_width_at_300_K_eV": 0.49}}, "ground_state": {"method": "r²SCAN", "program": "our DFT code", "energy_above_hull_meV_per_atom": 0, "magnetic_order_without_4f_moments": "none"}, "notes_on_the_results": {"notes": ["Aligned by the mean electrostatic potential, HSE06's valence-band top lies 0.35 eV below r²SCAN's, and its conduction-band bottom 0.09 eV above r²SCAN's, whose gap is 1.60 eV with the supercell's settings. These values leave out spin–orbit coupling, which narrows the ground state's gap by 0.34 eV. The 4f electrons of Nd are held in the core, so any band edge, level or trapping that they would bring is left out. Unless it is said below, a deep level stays put while those edges move, so its depth changes by that edge's shift.", "At a charge of −1, it has 4 O at 2.27 to 2.30 Å, where Bi had 4 O at 2.25 Å. At a charge of 0, with one unpaired electron and 43% of the atoms' spin on one Sn, it has 4 O at 2.15 Å, where Bi had 4 O at 2.25 Å. At a charge of +1, it has 4 O at 2.05 Å, where Bi had 4 O at 2.25 Å, and lies 0.3 Å off the site.", "At a charge of −1 the defect can capture a hole from the valence-band top, which frees 1.28 eV. The atoms then move, by 2.8 amu^½ Å in mass-weighted distance, and give 0.69 eV to phonons, so the emission peaks at 0.58 eV. Of that relaxation, 0.23 eV is the correction for the cell's size, mostly for the ions' polarisation beyond it. The motion and its forces are only those within the cell. By the forces that set off that motion, the phonons' mean energy is 40 meV, and so the Huang–Rhys factor is 17. That makes the band 0.39 eV wide at half its height in the cold, and 0.49 eV at 300 K. The two states' parabolas cross 0.12 eV up, which is the classical barrier to capture without light. Any error in HSE06's gap passes into these energies. Stiff modes rule the phonons' mean energy, so the Huang–Rhys factor is a lower bound. In our tests in GaN, this method's emission peaks were 0.15 to 0.9 eV too low.", "The remaining notes are on the crystal's structure and ground state.", "The ground state's band edges weren't searched for again with spin–orbit coupling, so its gap with that may be too wide."], "on_the_method": {"known_error": "Twenty donors' levels were 0.15 eV from measured ones on average, but the seven deeper than 0.1 eV were 0.4 off and the worst 1.4; formation energies were 0.5 eV off for Schottky and Frenkel pairs, nearly all in halides, and a like calculation of neutral oxygen vacancies was 0.8 eV off."}}, "run_times": {"this_property": ["Our DFT code, r²SCAN single point, 2 runs (8 atoms): 6 s (64 k-points) and 10 s (256 k-points) on 4 vCPUs (Intel Xeon).", "Our DFT code, HSE06 single point with band energies (8 atoms, 64 k-points, bands at 1 k-point): 30 s on 16 vCPUs (Intel Xeon).", "Our DFT code, r²SCAN single point with band energies (8 atoms, 150 k-points, bands at 4 k-points): 7 s on 4 vCPUs (Intel Xeon).", "Our DFT code, r²SCAN DFPT Γ-point phonons, permittivity and Born charges with their ground state (8 atoms, 100 k-points, 400-point k-mesh for the field's response in a reduced basis, 864-point k-mesh for the sum of the electric susceptibility): 2.0 min on 16 vCPUs (AMD EPYC).", "pydefect, finite-size charge corrections, 8 runs: 2 to 3 s each on 4 vCPUs (AMD EPYC), summing to 20 s.", "Its runs, timed or not, include those on the perfect crystal, and any on an element, but not those behind its hull of competing phases."]}}